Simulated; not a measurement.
{"formula": "MoPt2Cu", "space_group": "Pmmm", "property": "electric field gradients and quadrupole couplings", "method": {"name": "r²SCAN", "program": "dft", "known_error": "These runs use the DFT code's usual PAW data, as the ground state did."}, "notes": ["The gradients are for atoms at rest. Vzz is the tensor's principal value of largest size. A coupling is the size of eQVzz/h, for the isotope's tabulated quadrupole moment Q (Stone, IAEA, INDC(NDS)-0833, 2021).", "Spin–orbit coupling is left out, which can move the gradients at and beside Pt. In our tests it moved some heavy elements' by next to nothing, and Bi's in Bi₂Se₃ by over half.", "We haven't compared a gradient at Pt with measurement, so the known error doesn't cover it.", "The gradients are those of the magnetic state, whose order, uneven filling of the orbitals or slight distortion can give a site a gradient or an asymmetry that the structure's symmetry forbids. Where it makes a site's atoms differ, the largest is given. An NQR line leaves out the hyperfine field of that order, which would split it."], "caution": "Some of these results are doubtful; see the notes after them.", "values": {"sites": {"Mo": {"Vzz_1e21_V_per_m2": -1.87, "asymmetry": 0.08, "isotope": "95Mo", "quadrupole_coupling_size_MHz": 0.994, "highest_NQR_line_MHz": 0.298}, "Pt": {"Vzz_1e21_V_per_m2": 10.5, "asymmetry": 0.86, "Vzz_axis": "along b"}, "Cu": {"Vzz_1e21_V_per_m2": -1.34, "asymmetry": 0.9, "isotope": "63Cu", "quadrupole_coupling_size_MHz": 7.12, "highest_NQR_line_MHz": 4.01}}}, "structure": {"cell": {"a": 2.751, "b": 3.859, "c": 5.418}, "sites": [["Mo", "1a", 0, 0, 0], ["Pt", "2t", 0.5, 0.5, 0.2515], ["Cu", "1c", 0, 0, 0.5]], "relaxed_in": "r²SCAN", "starting_structure": "a calculated one from the Alexandria database"}, "ground_state": {"method": "r²SCAN", "program": "dft", "energy_above_hull_meV_per_atom": 66, "magnetic_order": "antiferromagnetic"}, "notes_on_the_results": {"notes": ["By Löwdin's projections in the DFT code, Pt's d orbitals hold 8.91 electrons, and dxy + dx²−y² − (dxz + dyz)/2 − dz² is +0.03, with z along the axis of Vzz. These counts move charge from anions to cations, so they compare only between sites with like neighbours, and to about 0.03 electron. A positive imbalance makes Vzz more positive, but uneven p orbitals, which aren't counted, often outweigh it.", "The gradient at Pt is what is left of large parts that cancel.", "At Mo and Cu, a coarser mesh of k-points may change the gradient by up to a quarter, or by 0.04 × 10²¹ V/m² where it is small.", "Where the asymmetry is near 1, Vzz's sign and axis say little.", "The remaining notes are on the crystal's structure and ground state.", "Only some starts reach its moments, and DFT often gives such a metal moments that the real one lacks, so this one's may not be real."]}, "run_times": {"this_property": ["r²SCAN single point with electric field gradients (8 atoms, 3,630 k-points, spin-polarised): 88 s on 16 vCPUs (Intel Xeon).", "r²SCAN single point with electric field gradients on a coarser k-mesh as a check (8 atoms, 1,632 k-points, spin-polarised): 72 s on 16 vCPUs (Intel Xeon).", "r²SCAN single point (8 atoms, 1,728 k-points, spin-polarised): 2.2 min on 16 vCPUs (Intel Xeon).", "Together these used 78 vCPU-minutes."]}}